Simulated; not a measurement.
{"step": "Al(CH3)(Cp)* → Al(Cp)* + CH3*", "abbreviations": {"Cp": "cyclopentadienyl, C5H5"}, "face": "NiAl(100)", "about": "Part of a network of reactions for the thermal atomic layer deposition of NiAl on itself. The slab was cut from the crystal at rev-vdW-DF2's lattice (a = 2.881 Å), and is 8.6 Å thick, with its lowest 57% of atoms held and Al outermost. In rev-vdW-DF2 its surface energy is 26% above that of the lowest face that was tried, (110), at chemical potentials midway between those of the film's equilibria with its two neighbouring solids. In rev-vdW-DF2's tests of this slab with Cl, CO and an adatom, a finer k-mesh than the energies' moved an energy of adsorption by up to 0.02 eV (1.4%), a wider cell (where the site was the same) by 0.007 eV (0.4%), and more held layers by 0.03 eV (1.9%), where the percentages are of those energies' mean size.", "method": "Plane-wave PAW DFT in our DFT code. rev-vdW-DF2 made the structures and vibrations, from starts that learned potentials proposed, and r²SCAN+rVV10, optB88-vdW and RPBE are single points on those structures. optB88-vdW is close kin to rev-vdW-DF2, so their agreement shows little, and RPBE has no dispersion, so it binds large fragments too weakly. A star marks what is adsorbed. Each fragment is alone in its cell on a clean face, where a film that grows is crowded and rough. Energies are electronic, with no zero-point energy unless they say so. The slab is Al48Ni36, with its lowest 48 atoms held, in a cell of 1.00 nm² by 27.5 Å, with a dipole correction. Its k-mesh is 2×2 shifted for structures and 3×3 shifted for energies, which are extrapolated from a Gaussian smearing of 0.2 eV. Each energy had a search for lower electronic states. rev-vdW-DF2's also tested for a magnet, and the other methods have spin only where it found one. Wavenumbers are with the slab held still, so by the reduced mass the stretch of a bond to one of its atoms is too low, by up to about half where that atom is much the lighter. Reactants and products are each at their lowest found, and apart, from runs that aren't among those timed here. Atoms count as bonded within 1.22 times the sum of their covalent radii plus 0.1 Å, and hollows of different stacking aren't told apart.", "search": "The learned potential PET-MAD began 18 scans and 40 guesses with the bonds half made, and refined the lowest, which it also tried at 24 other places. Another learned potential climbed from 32 copies of the lowest tops. DFT tried 2 of the lowest paths, and a lower one may exist. Moves between sites and conformers are taken to be faster than the step. One calculator jumped between all these structures, which is the likely cause of any warning on its trajectory's energy.", "known_errors": ["Against 15 barriers of small molecules on Ru, Rh, Ir and NiAl, derived from measurements (three are those of functionals that match molecular beams, one of them RPBE), the mean absolute error was 0.41 eV (46% of the mean size) in rev-vdW-DF2, 0.50 (55%) in r²SCAN+rVV10, 0.35 (39%) in optB88-vdW and 0.16 (18%) in RPBE. On average rev-vdW-DF2 put the 7 from the gas 0.56 eV (77%) too low, the 5 splittings on the surface 0.29 eV (31%) too low and the 3 recombinations 0.28 eV (22%) too high. In rev-vdW-DF2, 29 differences between them of over 0.2 eV (0.87 on average) were 58% off, and 86% had the right sign. So rev-vdW-DF2 missed our pass mark (0.2 eV and 25%, with differences under 50% off and 85% right in sign). RPBE met it. Trends between faces are barely tested. No measured case had a halogen, a precursor or a large ligand, or was on Mo or a silicide.", "In all 26 whole reactions that were checked against tabulated enthalpies (of metal halides, carbonyls and RuO₄), all four methods put the way from the gaseous precursor to the film too far uphill, by a mean 1.6 to 1.9 eV a molecule (47% to 57% of the mean size). Their spread doesn't show this error, and how it's shared among the steps is unknown.", "A random 162 steps were searched again on PET-MAD alone, about three times as hard and from another seed. In rev-vdW-DF2 its top was over 0.1 eV lower (about 14% of a typical barrier) in 24, and that much higher in 11. Only 10 of the lower ones were converged saddles that lead to the products, and those were at most 0.5 eV lower.", "As a test of the program alone, VASP made r²SCAN+rVV10 single points on the same structures for 1099 steps of smaller fragments without spin. Its barriers differed from our DFT code's by a mean 0.004 eV (0.6% of their mean size), and by at most 0.03."], "outcome": "The top is a saddle that was converged on DFT's forces, with a negative curvature along its mode. DFT relaxations from its two sides gave the structures before and after it. Those could stop at 0.05 eV/Å, so either may be a shelf and no true minimum. The saddle's mode hardly changes the reacting Al–C distance, so it's mainly another motion, such as a turn, a slide or an approach to the slab.", "top_above_the_reactants_eV": {"rev-vdW-DF2": 0.57, "r²SCAN+rVV10": 0.43, "optB88-vdW": 0.64, "RPBE": 0.85, "range": "0.42 eV, 67% of their mean size (0.21 eV without RPBE)"}, "reaction_energy_eV": {"rev-vdW-DF2": -0.39, "r²SCAN+rVV10": -0.47, "optB88-vdW": -0.37, "RPBE": -0.24, "range": "0.23 eV, 63% of their mean size (0.10 eV without RPBE)", "signs": "agree"}, "rates": {"about": "By transition-state theory, at kT/h over the highest in free energy of the top and the two sides, with no tunnelling, diffusion or count of equivalent paths. Where two fragments meet, a constant is per site, and is to be multiplied by both coverages. The adsorbate's atoms vibrate harmonically on a rigid slab, with imaginary modes and those under 50 cm⁻¹ raised to that, which understates the entropy of what is loosely bound.", "°C": [200, 300, 400], "forward": {"rev-vdW-DF2_zero_point_change_to_the_top_eV": -0.03, "rev-vdW-DF2_prefactor_over_the_top_at_300_°C_per_s": "7.7e+11", "log10_rate_constant_per_s": {"rev-vdW-DF2": [6.1, 7.2, 7.9], "r²SCAN+rVV10": [7.6, 8.4, 8.9], "optB88-vdW": [5.3, 6.5, 7.3], "RPBE": [3.1, 4.6, 5.7], "range": [4.5, 3.8, 3.2], "range_without_RPBE": [2.3, 1.9, 1.6]}}, "backward": {"rev-vdW-DF2_zero_point_change_to_the_top_eV": -0.03, "rev-vdW-DF2_prefactor_over_the_top_at_300_°C_per_s": "1.3e+12", "log10_rate_constant_per_s": {"rev-vdW-DF2": [2.2, 4.0, 5.2], "r²SCAN+rVV10": [3.0, 4.6, 5.7], "optB88-vdW": [1.6, 3.5, 4.8], "RPBE": [0.8, 2.8, 4.2], "range": [2.2, 1.8, 1.5], "range_without_RPBE": [1.4, 1.1, 0.9]}}}, "in_rev-vdW-DF2": {"apart": {"Al(CH3)(Cp)*": "Al to 2 Al; C to 1 Al (×4)", "Al(Cp)*": "Al to 4 Al; C to 1 Al (×4)", "CH3*": "C to 1 Al"}, "along_the_path": {"before": {"eV_against_the_top_on_the_structures_mesh": -0.61, "parting_Al1–C2_Å": 2.17, "bonded": "Al to 4 Al and 1 Ni; C to 1 Al (×5)"}, "top": {"eV_against_the_top_on_the_structures_mesh": 0.0, "parting_Al1–C2_Å": 3.58, "bonded": "Al to 4 Al and 1 Ni; C to 2 Al; C to 1 Al (×4)"}, "after": {"eV_against_the_top_on_the_structures_mesh": -0.84, "parting_Al1–C2_Å": 4.48, "bonded": "Al to 4 Al; C to 1 Al (×5)"}}, "at_the_top": {"bonds_to_the_slab_Å": {"Al1–Al(s)": [2.5, 2.73, 2.8, 2.97], "Al1–Ni(s)": [2.75], "C2–Al(s)": [2.22, 2.26], "C6–Al(s)": [2.11], "C8–Al(s)": [2.05], "C10–Al(s)": [2.03], "C12–Al(s)": [2.06]}, "own_bonds_Å": {"Al1–C6": 2.49, "C6–C8": 1.57, "C8–C10": 1.57, "C10–C12": 1.56, "Al1–C14": 1.98, "C6–C14": 1.53, "C12–C14": 1.53}, "bader_charge_e": -3.23, "bader_charges_e": {"Al1": 0.7, "C2": -0.85, "C6": -0.65, "C8": -0.61, "C10": -0.61, "C12": -0.58, "C14": -0.61}, "work_function_eV": {"clean": 4.22, "with_it": 4.01}, "d_band_centre_of_the_bonded_atoms_when_clean_eV": -1.98, "largest_move_of_a_slab_atom_Å": 0.35, "wavenumbers_cm-1": "142i 140 149 157 166 182 186 219 261 333 363 403 433 479 531 621 644 661 690 784 825 854 879 913 932 949 978 993 1012 1123 1125 1176 1186 1189 1215 1341 1382 2734 2884 2908 2934 2939 2956 2966 3010", "structure_Å": "Al1 0.00 0.00 1.69; C2 2.86 2.15 1.85; H3 1.92 2.43 2.37; H4 3.34 1.31 2.38; H5 3.56 2.99 2.09; C6 -2.41 0.53 2.02; H7 -2.81 -0.33 2.59; C8 -3.48 1.67 1.83; H9 -4.18 1.64 2.68; C10 -2.66 3.01 1.86; H11 -2.98 3.62 2.72; C12 -1.17 2.57 2.00; H13 -0.56 3.31 2.54; C14 -1.21 1.21 2.69; H15 -1.25 1.23 3.79; Ni(s) 0.04 0.32 -1.04; Al(s) -0.51 2.43 0.05; Al(s) 2.13 0.90 0.11; Al(s) -2.15 -0.05 0.01; Al(s) 0.35 -1.91 0.12; Al(s) 3.47 3.12 -0.04; Al(s) -4.45 1.52 0.03; Al(s) -2.92 3.94 0.07"}}, "doubts": ["Some of these results are doubtful; see the notes after them."], "notes_on_the_results": {"doubts": ["Al(CH3)(Cp)* has a ring that lies on the slab, and holds its Al by only one carbon, so it's well on the way to splitting.", "Al(Cp)* has a ring that lies on the slab, and holds its Al by only one carbon, so it's well on the way to splitting."]}, "run_times": ["a search for a fragment's poses with the learned potential PET-MAD (99 atoms): 631 s on 16 vCPUs (Intel Xeon).", "a search for a step's saddles with the learned potential PET-MAD (99 atoms): 1,237 s on 16 vCPUs (AMD EPYC).", "rev-vdW-DF2 search for a saddle and its ends in our DFT code, with the learned potential PET-MAD choosing the steps, 2 runs (99 atoms): 398 to 547 s each on 16 vCPUs (AMD EPYC).", "rev-vdW-DF2 relaxation of a slab in our DFT code (84 atoms): 53 s on 16 vCPUs (Intel Xeon).", "rev-vdW-DF2 single point on a slab in our DFT code, with a search for lower electronic states, 3 runs (84 to 99 atoms): 37 to 256 s each on 16 vCPUs (AMD EPYC, Intel Xeon).", "r²SCAN+rVV10 single point on a slab in our DFT code, with a search for lower electronic states, 2 runs (84 to 99 atoms): 130 to 167 s each on 16 vCPUs (AMD EPYC).", "optB88-vdW single point on a slab in our DFT code, with a search for lower electronic states, 2 runs (84 to 99 atoms): 73 to 78 s each on 16 vCPUs (Intel Xeon).", "RPBE single point on a slab in our DFT code, with a search for lower electronic states, 2 runs (84 to 99 atoms): 44 to 60 s each on 16 vCPUs (AMD EPYC, Intel Xeon).", "searches for saddles and their ends with a learned potential, and not DFT (99 atoms): 9 s on one shared H100.", "rev-vdW-DF2 force constants of an adsorbate by finite differences in our DFT code, 3 runs (99 atoms): 446 to 932 s each on 16 vCPUs (AMD EPYC, Intel Xeon)."]}